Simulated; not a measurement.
{"formula": "Pa2SI8", "space_group": "C2/m", "property": "electric field gradients and quadrupole couplings", "method": {"name": "r²SCAN+rVV10", "program": "dft", "known_error": "In our tests on 74 crystals, 83 quadrupole couplings of various elements lay typically 10% from the measured ones, and within 25% four times in five, though small ones can be far off."}, "notes": ["The gradients are for atoms at rest. Vzz is the tensor's principal value of largest size. A coupling is the size of eQVzz/h, for the isotope's tabulated quadrupole moment Q (Stone, IAEA, INDC(NDS)-0833, 2021). A site's number counts its element's sites in the structure's order. The gradients are calculated with harder PAW data than usual, which can change the gradients at elements other than Pa by about a tenth.", "Spin–orbit coupling is left out, which can move the gradients at and beside Pa and I. In our tests it moved some heavy elements' by next to nothing, and Bi's in Bi₂Se₃ by over half.", "The remaining notes are on the crystal's structure and ground state.", "Few compounds of Pa have been made, so a missing competing phase is likelier than usual.", "Where empty 5f levels set the gap, that in r²SCAN+rVV10 can be far narrower than a hybrid functional's, and we haven't tested it against measurement.", "With spin–orbit coupling a gap in r²SCAN+rVV10 is usually too narrow, so it needn't be nearer the real one than the gap without."], "caution": "Some of these results are doubtful; see the notes after them.", "structure": {"cell": {"a": 12.437, "b": 9.806, "c": 8.636, "beta": 93.39}, "sites": [["Pa", "4i", 0.0877, 0, 0.7415], ["S", "2a", 0, 0, 0], ["I", "4i", 0.1486, 0, 0.4006], ["I", "4i", 0.3086, 0, 0.8587], ["I", "8j", 0.0797, 0.2944, 0.7284]], "relaxed_in": "r²SCAN+rVV10", "starting_structure": "a calculated one from the Alexandria database"}, "values": {"sites": {"Pa": {"Vzz_1e21_V_per_m2": 14.5, "asymmetry": 0.89, "Vzz_axis": "at 73° to its shortest bond (to S)"}, "S": {"Vzz_1e21_V_per_m2": -1.9, "asymmetry": 0.98, "isotope": "33S", "quadrupole_coupling_size_MHz": 3.18, "highest_NQR_line_MHz": 1.83}, "I1": {"Vzz_1e21_V_per_m2": -22.5, "asymmetry": 0.25, "isotope": "127I", "quadrupole_coupling_size_MHz": 374, "highest_NQR_line_MHz": 111}, "I2": {"Vzz_1e21_V_per_m2": -8.58, "asymmetry": 0.67, "isotope": "127I", "quadrupole_coupling_size_MHz": 143, "highest_NQR_line_MHz": 39.9}, "I3": {"Vzz_1e21_V_per_m2": 10.3, "asymmetry": 0.1, "isotope": "127I", "quadrupole_coupling_size_MHz": 172, "highest_NQR_line_MHz": 51.4}}}, "ground_state": {"method": "r²SCAN+rVV10", "program": "dft", "energy_above_hull_meV_per_atom": 72, "magnetic_order": "none"}, "notes_on_the_results": {"notes": ["Where the asymmetry is near 1, Vzz's sign and axis say little.", "The remaining notes are on the crystal's structure and ground state.", "The crystal's relaxation moved far from the starting structure."]}, "run_times": {"this_property": ["r²SCAN+rVV10 single point with electric field gradients (11 atoms, 72 k-points, 800 eV cutoff): 1.8 min on 16 vCPUs (Intel Xeon)."]}}